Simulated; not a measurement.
{"formula": "BiAlO3", "space_group": "P4mm", "property": "dielectric response", "method": {"name": "r²SCAN perturbation theory, at 0 K", "program": "dft", "known_error": "In our tests of r²SCAN on salts of Pb or Bi, without spin–orbit coupling, no electronic permittivity under 10 was compared with a measurement."}, "notes": ["r²SCAN can greatly overstate the polar distortion of a salt of Pb or Bi, and the frequencies and the static permittivity may then be well off.", "The indices and the reflectance, at normal incidence, hold well below the gap and above the vibrations, and the polarisability is by Clausius and Mossotti's relation. A single permittivity is a mean over directions, and the single index and the reflectance follow from the mean electronic permittivity. The principal indices are listed lowest first, and the birefringence is their spread.", "Tensors have x along a and y in the plane of a and b, and a Born tensor is that of the atom at its site's listed position, with a row for each direction of the field. An element's sites are numbered in the structure's order.", "The listed frequencies are harmonic, at Γ and transverse, with each degenerate set given once, and a negative one is imaginary. Stability away from Γ wasn't calculated.", "The remaining notes are on the crystal's structure and ground state.", "With spin–orbit coupling a gap in r²SCAN is usually too narrow, so it needn't be nearer the real one than the gap without."], "caution": "Some of these results are doubtful; see the notes after them.", "values": {"static_permittivity": null, "electronic_permittivity": 5.22, "ionic_permittivity": null, "refractive_index": 2.29, "principal_refractive_indices": [2.075, 2.383, 2.383], "birefringence": 0.309, "reflectance_below_the_gap": 0.153, "electronic_polarisability_Å3_per_formula_unit": 8.24, "static_permittivity_tensor": null, "electronic_permittivity_tensor": [[5.68, 0, 0], [0, 5.68, 0], [0, 0, 4.3]], "born_charges_e": [{"site": "Bi", "mean": 4.76, "tensor": [[5.59, 0, 0], [0, 5.59, 0], [0, 0, 3.11]]}, {"site": "Al", "mean": 2.98, "tensor": [[2.77, 0, 0], [0, 2.77, 0], [0, 0, 3.4]]}, {"site": "O1", "mean": -2.81, "tensor": [[-3.07, 0, 0], [0, -3.07, 0], [0, 0, -2.3]]}, {"site": "O2", "mean": -2.47, "tensor": [[-3.02, 0, 0], [0, -2.28, 0], [0, 0, -2.11]]}], "infrared_active_frequencies_cm-1": [-26, 280, 297, 428, 485, 673, 685], "permittivity_that_each_adds": null, "other_optical_frequencies_cm-1": [338], "highest_polar_longitudinal_frequency_cm-1": 781}, "structure": {"cell": {"a": 3.624, "c": 4.497}, "sites": [["Bi", "1a", 0, 0, 0], ["Al", "1b", 0.5, 0.5, 0.4384], ["O", "1b", 0.5, 0.5, 0.8315], ["O", "2c", 0.5, 0, 0.3231]], "relaxed_in": "r²SCAN", "starting_structure": "a calculated one from the Open Quantum Materials Database"}, "ground_state": {"method": "r²SCAN", "program": "dft", "energy_above_hull_meV_per_atom": 54, "magnetic_order": "none"}, "notes_on_the_results": {"notes": ["The static permittivity is too unsure to count as a result. A polar vibration, at 26i cm⁻¹, is too near zero to tell whether the crystal would distort, since for such a vibration a real frequency under 37 cm⁻¹ can't be told from an imaginary one. From the electrons and the real vibrations alone, the static permittivity would be 10.7 in the plane of a and b and 9.85 along c, with a mean of 10.4. That leaves out a polar vibration that came out imaginary or at zero, so a real crystal's value may be far higher for a field along that vibration's dipole.", "The lowest optical vibration's kinetic energy is 63% O, 24% Bi and 13% Al, and the highest one's 75% O and 25% Al.", "By site, the lowest vibration's kinetic energy is 42% O1, 24% Bi, 21% O2 and 13% Al.", "The remaining notes are on the crystal's structure and ground state.", "Another structure of this formula, one built by analogy with a form of BiGaO₃, in space group Pcca, lies 8 meV per atom below the crystal.", "Without spin–orbit coupling, a wide gap in r²SCAN of an oxide of Bi is typically within about 10% of the measured edge of absorption."]}, "run_times": {"this_property": ["r²SCAN DFPT Γ-point phonons, permittivity and Born charges with their ground state (5 atoms, 256 k-points, further k-points of its own for the field's response): 35 s on 4 vCPUs (Intel Xeon).", "r²SCAN DFPT Γ-point phonons with their ground state (5 atoms, 972 k-points): 25 s on 16 vCPUs (Intel Xeon).", "Together these used 9.0 vCPU-minutes."]}}